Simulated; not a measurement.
{"material": "amorphous Ta₅₉Y₂₇Hf₇Zr₇ oxide", "family": "amorphous high-κ oxides", "design": {"base": "Ta", "second": "Zr", "second_percent": 7, "third": "Y", "third_percent": 27, "fourth": "Hf", "fourth_percent": 7, "nitrogen": 0}, "nominal_atomic_percent": {"Hf": 2.22, "O": 68.35, "Ta": 18.67, "Y": 8.54, "Zr": 2.22}, "method": "One cell of this glass, which learned potentials quenched from the melt and DFT then relaxed. One cell's values scatter about the glass's. Springs kept the hot anions from pairing. So fast a quench leaves more disorder than a real glass has, and the composition may really crystallise or unmix. VASP then calculated the cells in r²SCAN+rVV10 at one k-point, without spin. A cell counts as relaxed if no force is over 0.15 eV/Å. A learned potential proposes how the ions follow a strain or a field, and directions in which it slides are pinned. That can leave one cell's modulus a fifth too high. The moduli are Voigt's averages, an upper bound. Neighbours are counted within 1.32 times the cation's usual distance to its three nearest anions, and their means are over the cations. The mean bond length averages each kind of bond's median. The formation energy is from the elements' crystals and molecules, whose runs had their own cutoff and k-meshes, with no correction. The electrons' responses are plain r²SCAN's. The spectrum is of independent electrons on a finer mesh, with the empty bands raised by HSE06's shift. Tauc's line is fitted where α is 30,000 to 200,000 per cm, and no gap is given where it ends well below the cells' lowest transitions. The index is at 633 nm, from ε∞ in a finite field, with that spectrum's dispersion.", "check_against_measurements": {"summary": "Against measurements on dense films and bulk glasses of oxides and oxynitrides, this method's mean error, and its root-mean-square error in a change, were: density 1% low and 5% (45 cases); Young's modulus 18% low and 21% (29 cases); index 1% high and 3% (34 cases); dielectric constant κ 3% low and 37% (76 cases); Tauc gap 13% low and 23% (31 cases, and 1 with no value). Over amorphous materials of all sorts, they were 1% high and 2% for 50 bond lengths, and 1% high and 13% for 53 coordination numbers. No formation energy or thermal conductivity was compared.", "properties": {"density": {"bar": "met", "least_change_taken_as_resolved": "12%"}, "Young's modulus": {"bar": "missed, with an error in a change of 21% (23% among films), against a bar of 11% and 64% for predicting no change", "least_change_taken_as_resolved": "26%"}, "refractive index": {"bar": "missed, with an error in a change of 4.1% among films, against a bar of 3.5% and 19% for predicting no change", "least_change_taken_as_resolved": "7%"}, "dielectric constant κ": {"bar": "missed, with an error in a change of 37% (45% among films), against a bar of 15% and 90% for predicting no change", "least_change_taken_as_resolved": "57%"}, "Tauc gap": {"bar": "missed, with an error in a change of 23%, against a bar of 9% and 39% for predicting no change", "least_change_taken_as_resolved": "26%"}, "mean bond length": {"bar": "missed, with an error in a change of 2.7% among films, against a bar of 2% and 22% for predicting no change", "least_change_taken_as_resolved": "4%"}, "mean coordination number": {"bar": "missed, with an error in a change of 13% (15% among films), against a bar of 10% and 69% for predicting no change", "least_change_taken_as_resolved": "17%"}}}, "atoms_in_the_cell": {"Hf": 2, "O": 69, "Ta": 19, "Y": 9, "Zr": 2}, "density_g_per_cm3": 7.455, "youngs_modulus_gpa": 108.303, "mean_coordination": 6.125, "mean_bond_length_angstrom": 2.093, "formation_energy_ev_per_atom": -3.344, "static_dielectric_constant": 20.831, "refractive_index": 2.109, "tauc_gap_ev": 4.691, "bulk_modulus_gpa": 99.659, "shear_modulus_gpa": 41.059, "electronic_dielectric_constant": 4.284, "hse06_gap_between_levels_at_gamma_ev": 4.457, "failures": [], "structure_from_the_learned_potential": {"cubic_cell_side_angstrom": 11.187, "positions_angstrom": {"Hf": [[0.256, 4.384, 11.1], [2.645, 7.256, 1.719]], "O": [[11.116, 5.288, 5.136], [1.997, 0.356, 0.287], [7.633, 6.726, 2.793], [10.028, 5.929, 0.129], [6.254, 8.193, 5.858], [1.388, 7.522, 9.716], [8.807, 1.602, 9.442], [5.296, 6.062, 4.173], [3.938, 5.835, 1.72], [9.855, 8.495, 6.429], [10.073, 7.932, 9.511], [0.045, 1.253, 1.947], [0.828, 8.812, 1.002], [9.275, 8.189, 0.747], [1.253, 6.866, 6.717], [7.112, 9.735, 2.111], [6.052, 4.459, 1.789], [5.066, 8.212, 2.477], [0.064, 4.278, 2.4], [7.322, 9.814, 10.814], [7.777, 9.579, 7.916], [5.262, 10.523, 7.488], [8.595, 3.93, 2.844], [4.049, 2.054, 0.117], [3.619, 8.28, 0.316], [6.719, 0.329, 5.273], [7.934, 4.427, 9.498], [3.001, 0.735, 8.801], [1.686, 10.69, 2.877], [6.347, 0.904, 9.354], [0.794, 9.035, 5.288], [1.653, 3.129, 5.638], [7.412, 2.607, 7.324], [3.224, 5.064, 6.879], [5.115, 9.143, 9.87], [4.118, 10.676, 3.831], [3.614, 5.93, 9.994], [10.838, 2.345, 7.312], [2.478, 9.204, 8.396], [5.502, 1.748, 2.768], [10.915, 2.536, 4.146], [0.552, 1.965, 10.037], [4.762, 10.639, 1.036], [2.744, 3.266, 8.672], [10.612, 7.548, 3.796], [4.62, 2.305, 6.528], [9.965, 3.132, 0.451], [8.268, 9.132, 4.709], [10.319, 11.185, 5.177], [9.993, 10.033, 2.641], [6.345, 7.131, 0.401], [0.095, 4.706, 9.195], [5.739, 4.956, 6.987], [6.971, 2.605, 0.367], [2.124, 3.621, 0.035], [7.744, 6.899, 8.183], [2.276, 8.057, 3.563], [8.397, 1.494, 2.272], [1.228, 6.205, 0.777], [4.494, 7.449, 8.082], [11.042, 10.838, 8.215], [3.556, 8.958, 5.79], [6.867, 3.147, 4.497], [10.15, 10.802, 0.11], [2.135, 5.653, 3.976], [2.526, 2.805, 2.989], [5.394, 3.539, 9.338], [2.098, 0.118, 5.771], [8.366, 6.275, 5.738]], "Ta": [[0.582, 10.789, 1.263], [6.921, 2.816, 2.406], [3.452, 7.722, 9.543], [6.412, 10.281, 8.963], [2.556, 1.904, 10.212], [11.136, 7.497, 11.029], [4.354, 3.806, 7.689], [9.971, 2.643, 2.234], [5.588, 9.073, 0.713], [10.088, 9.44, 4.552], [0.939, 6.935, 4.86], [2.552, 9.818, 4.437], [7.17, 2.662, 9.757], [10.522, 1.281, 8.849], [7.969, 8.009, 6.626], [8.734, 9.879, 1.092], [1.337, 3.867, 3.84], [5.861, 6.335, 2.471], [6.409, 2.006, 5.852]], "Y": [[6.142, 9.677, 4.151], [4.259, 4.358, 0.153], [0.322, 8.61, 7.947], [1.135, 4.576, 7.364], [4.492, 6.781, 6.071], [9.246, 5.774, 3.768], [3.605, 0.946, 2.119], [8.135, 6.649, 10.372], [7.823, 4.857, 7.306]], "Zr": [[0.448, 1.432, 5.662], [3.323, 10.591, 7.369]]}}, "structure_relaxed_by_dft": {"cubic_cell_side_angstrom": 10.942, "positions_angstrom": {"Hf": [[0.056, 4.115, 0.075], [2.487, 7.15, 1.24]], "O": [[10.646, 5.1, 4.601], [1.781, 0.297, 10.809], [7.571, 6.395, 2.072], [9.589, 5.604, 0.074], [6.493, 7.767, 6.256], [1.414, 7.716, 9.186], [8.021, 0.865, 9.005], [5.976, 5.869, 4.1], [3.833, 5.792, 1.886], [9.548, 8.494, 6.163], [9.925, 7.582, 8.534], [0.177, 0.98, 2.023], [0.636, 8.513, 0.5], [8.982, 7.956, 10.892], [1.138, 6.63, 6.432], [7.171, 9.207, 1.827], [5.998, 4.438, 1.322], [5.027, 8.22, 2.611], [0.148, 3.832, 2.252], [7.023, 10.03, 10.547], [7.794, 9.332, 7.994], [5.331, 10.227, 6.981], [8.372, 3.857, 2.558], [3.877, 2.054, 0.271], [3.469, 8.694, 0.332], [6.957, 0.48, 5.171], [8.188, 3.619, 9.417], [2.672, 1.253, 8.264], [2.113, 10.257, 2.487], [5.414, 1.029, 9.023], [0.83, 8.758, 5.033], [1.201, 3.064, 5.943], [6.645, 2.514, 7.388], [3.451, 4.657, 6.561], [5.067, 9.147, 9.512], [3.99, 10.758, 4.358], [3.273, 6.382, 10.314], [9.755, 2.265, 7.388], [2.739, 9.441, 7.889], [5.561, 2.345, 3.493], [10.48, 2.382, 4.233], [0.432, 2.379, 9.551], [5.002, 10.744, 1.434], [3.09, 3.65, 8.875], [10.129, 7.327, 3.663], [4.48, 2.097, 6.253], [9.65, 2.614, 0.469], [7.852, 8.854, 4.16], [9.982, 10.904, 4.899], [9.901, 9.67, 2.228], [5.843, 7.148, 0.354], [0.286, 5.23, 9.234], [5.906, 4.803, 6.893], [6.676, 2.057, 0.446], [1.965, 3.536, 0.216], [7.63, 6.252, 8.559], [2.001, 7.736, 3.178], [8.107, 1.349, 2.463], [0.977, 6.026, 0.678], [4.121, 7.017, 7.915], [10.813, 10.923, 7.891], [3.735, 8.346, 5.16], [7.679, 3.405, 5.109], [9.977, 10.787, 10.688], [2.148, 5.324, 4.139], [2.46, 2.624, 3.344], [5.529, 3.863, 9.406], [1.798, 0.006, 5.632], [8.606, 6.025, 6.111]], "Ta": [[0.696, 10.332, 1.109], [6.841, 2.846, 2.155], [3.368, 8.009, 9.218], [6.348, 10.308, 8.642], [2.421, 1.972, 10.032], [10.722, 7.023, 10.205], [4.634, 3.584, 7.56], [9.792, 2.267, 2.34], [5.469, 9.144, 0.699], [9.61, 9.138, 4.318], [0.831, 6.679, 4.557], [2.498, 9.431, 4.253], [6.785, 2.359, 9.545], [9.955, 1.16, 9.025], [8.123, 7.527, 7.241], [8.603, 9.561, 0.743], [1.125, 3.675, 4.021], [5.684, 6.429, 2.326], [6.349, 2.139, 5.414]], "Y": [[5.875, 9.447, 4.812], [3.987, 4.456, 0.064], [0.547, 8.711, 7.375], [1.485, 4.68, 7.521], [4.711, 6.397, 5.916], [8.493, 5.657, 3.93], [3.685, 1.107, 2.468], [7.505, 5.782, 10.719], [8.125, 4.251, 7.257]], "Zr": [[0.028, 1.301, 5.965], [3.445, 0.129, 6.877]]}}, "run_times": ["melt and quench on the learned potential PET-MAD-S 1.6 (with VASP's single points, to correct its pressure), 6 runs (98 to 101 atoms): 5,513 to 7,797 s each on 4 vCPUs (AMD EPYC).", "r²SCAN+rVV10 relaxation in VASP, 6 runs (98 to 101 atoms): 656 to 3,181 s each on 16 vCPUs (AMD EPYC, Intel Xeon).", "r²SCAN response to a field in VASP, 4 runs (98 to 101 atoms): 1,035 to 2,970 s each on 16 vCPUs (AMD EPYC, Intel Xeon).", "r²SCAN+rVV10 force constants in VASP, 4 runs (98 to 101 atoms): 581 to 713 s each on 16 vCPUs (AMD EPYC).", "r²SCAN+rVV10 elastic constants in VASP, 6 runs (98 to 101 atoms): 1,069 to 1,803 s each on 16 vCPUs (AMD EPYC, Intel Xeon).", "HSE06 levels in VASP, 4 runs (98 to 101 atoms): 326 to 364 s each on 16 vCPUs (AMD EPYC).", "r²SCAN optical spectrum in VASP, 4 runs (98 to 101 atoms): 556 to 1,205 s each on 16 vCPUs (AMD EPYC, Intel Xeon)."]}